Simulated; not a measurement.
{"formula": "RbTlB2Br8", "space_group": "R-3", "property": "Bader charges", "method": {"name": "r²SCAN+rVV10, with Bader's analysis of the density", "program": "our DFT code", "known_error": "In our tests on over 100 crystals, our DFT code's and VASP's mean charges of an element differed by 0.01 e in the median, and by about 0.3 e at most, in perchlorates, where our DFT code's match a calculation with all the electrons."}, "notes": ["A Bader charge is not an oxidation state: in a salt it's usually smaller, and in an alloy it also counts how the atoms share the space.", "Our own script averages the atoms' charges, and gives any maximum of the density on a bond between two like atoms of a non-metal or metalloid to those atoms.", "The values leave out spin–orbit coupling.", "The remaining notes are on the crystal's structure and ground state.", "Without spin–orbit coupling, the gap in r²SCAN+rVV10 of a halide of Tl or Pb is typically about 10% too narrow.", "With spin–orbit coupling a gap in r²SCAN+rVV10 is usually too narrow, so it needn't be nearer the real one than the gap without."], "values": {"mean_charges_e": {"Rb": 0.87, "Tl": 0.75, "B": 1.53, "Br": -0.59}, "mean_basin_volumes_Å3": {"Rb": 30.6, "Tl": 31.6, "B": 4.4, "Br": 36.6}}, "structure": {"cell": {"a": 6.733, "c": 27.868}, "sites": [["Rb", "3a", 0, 0, 0], ["Tl", "3b", 0, 0, 0.5], ["B", "6c", 0, 0, 0.2384], ["Br", "6c", 0, 0, 0.1665], ["Br", "18f", 0.0167, 0.4403, 0.9305]], "relaxed_in": "r²SCAN+rVV10", "starting_structure": "a calculated one from the Alexandria database"}, "ground_state": {"method": "r²SCAN+rVV10", "program": "our DFT code", "energy_above_hull_meV_per_atom": 6, "magnetic_order": "none"}, "run_times": {"this_property": ["Our DFT code, r²SCAN+rVV10 single point with Bader charges (12 atoms, 108 k-points): 27 s on 4 vCPUs (AMD EPYC)."]}}